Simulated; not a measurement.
{"formula": "YFe2", "space_group": "Fd-3m", "property": "relaxed structure and ground state", "method": {"name": "PBEsol", "program": "dft", "in_general": "The crystal is relaxed with density functional theory in a plane-wave PAW code, using PBEsol, a GGA functional, with spin. DFT starts from a learned potential's guess (PET-MAD or PET-OMat) where that lies near the starting structure, and from the starting structure too where the guess goes far. A few collinear magnetic orders are tried wherever a moment survives, and the relaxation keeps the starting symmetry unless such an order lowers it. All this is at 0 K, for perfectly ordered crystals, without zero-point energy, spin–orbit coupling, a Hubbard U or long-range dispersion forces."}, "structure": {"origin_choice": 2, "cell": {"a": 7.123}, "sites": [["Y", "8a", 0.125, 0.125, 0.125], ["Fe", "16d", 0.5, 0.5, 0.5]], "relaxed_in": "PBEsol", "starting_structure": "a calculated one from the Materials Project", "before_relaxation": {"space_group": "Fd-3m", "origin_choice": 2, "cell": {"a": 7.349}, "sites": [["Y", "8a", 0.125, 0.125, 0.125], ["Fe", "16d", 0.5, 0.5, 0.5]]}}, "values": {"volume_Å3_per_atom": 15.06, "density_g_per_cm3": 7.38, "formation_energy_eV_per_atom": -0.055, "band_gap_eV": 0.0, "magnetic_order": "ferromagnetic", "net_spin_moment_μB_per_formula_unit": 2.84, "largest_atomic_spin_moment_μB": 1.71}, "notes_on_the_results": {"notes": ["Relaxed YFe₂: space group Fd-3m, 6 atoms in the primitive cell, 15.06 Å³ per atom, 7.38 g/cm³", "Neighbours: Y has 12 Fe at 2.95 Å and 4 Y at 3.08 Å. Fe has 6 Fe at 2.52 Å and 6 Y at 2.95 Å [icosahedron].", "Formation energy: −0.055 eV per atom, from hcp Y (space group P6_3/mmc) and hcp Fe (space group P6_3/mmc, antiferromagnetic in PBEsol, unlike the real metal; PBEsol puts this form 37 meV per atom lower than bcc Fe).", "Magnetism: ferromagnetic, with a net moment of 2.84 μB per formula unit (μ₀M = 0.734 T). The moments within atomic spheres, whose radii are about 0.4 of each atom's shortest bond and so grow with it, are Y −0.26, Fe 1.71 μB. The opposed moments on Y are too small to count in the order's name, and over 0.5 μB they would make it ferrimagnetic.", "This is the lowest state found from 11 collinear starts. On the structure relaxed from parallel spins, rougher runs with fewer k-points give the states these energies in meV per Fe, by the share of Fe–Fe pairs that are opposed: parallel, 0; 1/4 at 2.52 Å and half at 4.36 Å, +85; 1/3 at 2.52 Å and 2/3 at 4.36 Å, +106; 2/3 at 2.52 Å and 2/3 at 4.36 Å (1.2 μB on Fe), +152. With each relaxed and with the full k-points, the best other state lies 80 meV per Fe higher. The list leaves out further states, from +178 up.", "Band gap (PBEsol): none, so it is a metal. The density of states at the Fermi level, averaged over about 0.1 eV, is 0.91 per eV per atom. Its spin polarisation is 15%, in favour of the majority spin."]}, "run_times": {"this_calculation": ["PBEsol single point, 13 runs: from 4 s (6 atoms, 5×5×5 k-mesh, spin-polarised) to 30 s (12 atoms, 500 k-points, spin-polarised) on 4 vCPUs, summing to 3.2 min.", "PBEsol relaxation (6 atoms, 432 k-points, spin-polarised, 6 steps): 7 s on 4 vCPUs (AMD EPYC).", "PBEsol relaxation (12 atoms, 256 k-points, spin-polarised, 7 steps): 12 s on 16 vCPUs (AMD EPYC).", "PBEsol single point, 5 runs (spin-polarised, light settings): from 6 s (6 atoms, 7×7×7 k-mesh) to 15 s (12 atoms, 216 k-points) on 4 vCPUs, summing to 46 s.", "PBEsol single point with band energies (6 atoms, 1,024 k-points, bands at 96 k-points, spin-polarised): 10 s on 4 vCPUs (AMD EPYC).", "Together these used 20 vCPU-minutes."]}}